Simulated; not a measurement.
{"formula": "Sr3AlSb3", "space_group": "Cmce", "property": "infrared spectrum", "method": {"name": "r²SCAN+rVV10, from the harmonic vibrations at Γ and the Born charges, with the response to a field in r²SCAN", "program": "dft", "known_error": "In our tests of r²SCAN on 200 measured infrared and Raman lines of 41 crystals, half of the frequencies were within 1.6% and nine in ten within 7%, soft ones worst, but no intensity was compared with a measurement."}, "notes": ["By symmetry, the optical modes are 11Ag + 10B1g + 10B2g + 11B3g, seen in Raman spectra alone; 11B1u + 11B2u + 8B3u, seen in infrared spectra alone; and 9Au, seen in neither.", "Only a few kinds of bond are examined in naming a mode's motion, so it may also stretch others.", "The lines are at their harmonic, transverse frequencies. Stability away from Γ wasn't calculated. Intensities are areas, averaged over directions and for a mole of the formula as it's written. A relative one has the largest as 100, and is null where symmetry forbids the line. Brackets give the direction of the field that is absorbed. Only the main shares of the kinetic energy are given.", "The values leave out spin–orbit coupling.", "The remaining notes are on the crystal's structure and ground state.", "Without spin–orbit coupling, a narrow gap in r²SCAN+rVV10 of a compound of Sb, Te, Hg or Tl can be too wide as well as too narrow.", "With spin–orbit coupling a gap in r²SCAN+rVV10 is usually too narrow, so it needn't be nearer the real one than the gap without."], "caution": "The crystal's structure or ground state is in some doubt; see the notes after the results.", "values": {"infrared_active_lines": 30, "strongest_line_cm-1": 284, "its_intensity_km_per_mol": 292, "total_intensity_km_per_mol": 1692, "highest_polar_longitudinal_frequency_cm-1": 308, "lines": [{"frequency_cm-1": 33, "symmetry": "Au", "relative_intensity": null, "raman_active": false, "kinetic_energy": "Sb 58%, Sr 38%", "motion": "shifts Al₂Sb₆ groups"}, {"frequency_cm-1": 34, "symmetry": "B1u (∥ c)", "relative_intensity": 0, "raman_active": false, "kinetic_energy": "Sb 61%, Sr 35%", "motion": "shifts Al₂Sb₆ groups"}, {"frequency_cm-1": 42, "symmetry": "B2g", "relative_intensity": null, "raman_active": true, "kinetic_energy": "Sb 57%, Sr 41%", "motion": "turns Al₂Sb₆ groups"}, {"frequency_cm-1": 42, "symmetry": "B1g", "relative_intensity": null, "raman_active": true, "kinetic_energy": "Sb 60%, Sr 38%", "motion": "turns Al₂Sb₆ groups"}, {"frequency_cm-1": 48, "symmetry": "Ag", "relative_intensity": null, "raman_active": true, "kinetic_energy": "Sb 65%, Sr 35%", "motion": "turns Al₂Sb₆ groups"}, {"frequency_cm-1": 53, "symmetry": "B1u (∥ c)", "relative_intensity": 0, "raman_active": false, "kinetic_energy": "Sb 57%, Sr 43%", "motion": "bends Al₂Sb₆ groups"}, {"frequency_cm-1": 55, "symmetry": "B2g", "relative_intensity": null, "raman_active": true, "kinetic_energy": "Sb 66%, Sr 31%", "motion": "turns Al₂Sb₆ groups"}, {"frequency_cm-1": 57, "symmetry": "B1g", "relative_intensity": null, "raman_active": true, "kinetic_energy": "Sr 55%, Sb 45%"}, {"frequency_cm-1": 59, "symmetry": "B2u (∥ b)", "relative_intensity": 0, "raman_active": false, "kinetic_energy": "Sb 58%, Sr 42%"}, {"frequency_cm-1": 61, "symmetry": "B3g", "relative_intensity": null, "raman_active": true, "kinetic_energy": "Sb 62%, Sr 38%"}, {"frequency_cm-1": 61, "symmetry": "B3u (∥ a)", "relative_intensity": 0, "raman_active": false, "kinetic_energy": "Sb 62%, Sr 38%", "motion": "bends Al₂Sb₆ groups"}, {"frequency_cm-1": 65, "symmetry": "Ag", "relative_intensity": null, "raman_active": true, "kinetic_energy": "Sb 59%, Sr 41%", "motion": "bends Al₂Sb₆ groups"}, {"frequency_cm-1": 68, "symmetry": "B2u (∥ b)", "relative_intensity": 0, "raman_active": false, "kinetic_energy": "Sb 52%, Sr 47%"}, {"frequency_cm-1": 72, "symmetry": "B2g", "relative_intensity": null, "raman_active": true, "kinetic_energy": "Sr 63%, Sb 36%"}, {"frequency_cm-1": 72, "symmetry": "B1u (∥ c)", "relative_intensity": 0, "raman_active": false, "kinetic_energy": "Sr 62%, Sb 36%"}, {"frequency_cm-1": 74, "symmetry": "Ag", "relative_intensity": null, "raman_active": true, "kinetic_energy": "Sr 57%, Sb 43%"}, {"frequency_cm-1": 75, "symmetry": "Au", "relative_intensity": null, "raman_active": false, "kinetic_energy": "Sb 62%, Sr 36%", "motion": "bends Al₂Sb₆ groups"}, {"frequency_cm-1": 78, "symmetry": "B1g", "relative_intensity": null, "raman_active": true, "kinetic_energy": "Sb 70%, Sr 23%"}, {"frequency_cm-1": 79, "symmetry": "B1u (∥ c)", "relative_intensity": 6, "raman_active": false, "kinetic_energy": "Sr 53%, Sb 47%"}, {"frequency_cm-1": 80, "symmetry": "B3g", "relative_intensity": null, "raman_active": true, "kinetic_energy": "Sb 54%, Sr 45%"}, {"frequency_cm-1": 83, "symmetry": "B3g", "relative_intensity": null, "raman_active": true, "kinetic_energy": "Sb 53%, Sr 43%", "motion": "bends Al₂Sb₆ groups"}, {"frequency_cm-1": 83, "symmetry": "Au", "relative_intensity": null, "raman_active": false, "kinetic_energy": "Sb 65%, Sr 33%", "motion": "bends Al₂Sb₆ groups"}, {"frequency_cm-1": 85, "symmetry": "B3u (∥ a)", "relative_intensity": 6, "raman_active": false, "kinetic_energy": "Sr 58%, Sb 42%"}, {"frequency_cm-1": 88, "symmetry": "B2u (∥ b)", "relative_intensity": 2, "raman_active": false, "kinetic_energy": "Sb 49%, Sr 43%"}, {"frequency_cm-1": 89, "symmetry": "B1g", "relative_intensity": null, "raman_active": true, "kinetic_energy": "Sr 67%, Sb 28%"}, {"frequency_cm-1": 89, "symmetry": "B3u (∥ a)", "relative_intensity": 26, "raman_active": false, "kinetic_energy": "Sb 67%, Sr 28%"}, {"frequency_cm-1": 89, "symmetry": "B3g", "relative_intensity": null, "raman_active": true, "kinetic_energy": "Sb 75%, Sr 24%", "motion": "bends Al₂Sb₆ groups"}, {"frequency_cm-1": 91, "symmetry": "B2g", "relative_intensity": null, "raman_active": true, "kinetic_energy": "Sr 65%, Sb 30%"}, {"frequency_cm-1": 92, "symmetry": "B3g", "relative_intensity": null, "raman_active": true, "kinetic_energy": "Sr 77%, Sb 22%"}, {"frequency_cm-1": 93, "symmetry": "Au", "relative_intensity": null, "raman_active": false, "kinetic_energy": "Sr 69%, Sb 30%"}, {"frequency_cm-1": 93, "symmetry": "B2u (∥ b)", "relative_intensity": 3, "raman_active": false, "kinetic_energy": "Sr 52%, Sb 45%"}, {"frequency_cm-1": 98, "symmetry": "B2g", "relative_intensity": null, "raman_active": true, "kinetic_energy": "Sb 73%, Sr 25%", "motion": "bends Al₂Sb₆ groups"}, {"frequency_cm-1": 98, "symmetry": "B2u (∥ b)", "relative_intensity": 11, "raman_active": false, "kinetic_energy": "Sb 57%, Sr 37%"}, {"frequency_cm-1": 99, "symmetry": "Ag", "relative_intensity": null, "raman_active": true, "kinetic_energy": "Sr 82%, Sb 18%"}, {"frequency_cm-1": 101, "symmetry": "Au", "relative_intensity": null, "raman_active": false, "kinetic_energy": "Sr 57%, Sb 42%"}, {"frequency_cm-1": 103, "symmetry": "B1u (∥ c)", "relative_intensity": 13, "raman_active": false, "kinetic_energy": "Sr 56%, Sb 42%"}, {"frequency_cm-1": 105, "symmetry": "B1g", "relative_intensity": null, "raman_active": true, "kinetic_energy": "Sb 64%, Sr 35%", "motion": "bends Al₂Sb₆ groups"}, {"frequency_cm-1": 105, "symmetry": "B1g", "relative_intensity": null, "raman_active": true, "kinetic_energy": "Sr 65%, Sb 34%"}, {"frequency_cm-1": 106, "symmetry": "Ag", "relative_intensity": null, "raman_active": true, "kinetic_energy": "Sb 66%, Sr 30%", "motion": "bends Al₂Sb₆ groups"}, {"frequency_cm-1": 106, "symmetry": "B2u (∥ b)", "relative_intensity": 9, "raman_active": false, "kinetic_energy": "Sr 62%, Sb 38%"}, {"frequency_cm-1": 107, "symmetry": "Ag", "relative_intensity": null, "raman_active": true, "kinetic_energy": "Sr 61%, Sb 36%"}, {"frequency_cm-1": 108, "symmetry": "B3u (∥ a)", "relative_intensity": 27, "raman_active": false, "kinetic_energy": "Sr 90%"}, {"frequency_cm-1": 110, "symmetry": "B3g", "relative_intensity": null, "raman_active": true, "kinetic_energy": "Sr 86%"}, {"frequency_cm-1": 111, "symmetry": "B3g", "relative_intensity": null, "raman_active": true, "kinetic_energy": "Sb 54%, Sr 46%"}, {"frequency_cm-1": 112, "symmetry": "Ag", "relative_intensity": null, "raman_active": true, "kinetic_energy": "Sr 53%, Sb 47%"}, {"frequency_cm-1": 112, "symmetry": "B2u (∥ b)", "relative_intensity": 69, "raman_active": false, "kinetic_energy": "Sb 54%, Sr 44%"}, {"frequency_cm-1": 113, "symmetry": "B1u (∥ c)", "relative_intensity": 1, "raman_active": false, "kinetic_energy": "Sb 50%, Sr 46%"}, {"frequency_cm-1": 113, "symmetry": "B3u (∥ a)", "relative_intensity": 3, "raman_active": false, "kinetic_energy": "Sr 65%, Sb 35%"}, {"frequency_cm-1": 116, "symmetry": "B2g", "relative_intensity": null, "raman_active": true, "kinetic_energy": "Sr 50%, Sb 46%"}, {"frequency_cm-1": 117, "symmetry": "Au", "relative_intensity": null, "raman_active": false, "kinetic_energy": "Sr 86%"}, {"frequency_cm-1": 118, "symmetry": "B1u (∥ c)", "relative_intensity": 26, "raman_active": false, "kinetic_energy": "Sb 53%, Sr 44%"}, {"frequency_cm-1": 119, "symmetry": "B2g", "relative_intensity": null, "raman_active": true, "kinetic_energy": "Sr 61%, Sb 39%"}, {"frequency_cm-1": 119, "symmetry": "B1g", "relative_intensity": null, "raman_active": true, "kinetic_energy": "Sr 50%, Sb 48%"}, {"frequency_cm-1": 120, "symmetry": "Ag", "relative_intensity": null, "raman_active": true, "kinetic_energy": "Sr 63%, Sb 37%"}, {"frequency_cm-1": 120, "symmetry": "B2u (∥ b)", "relative_intensity": 0, "raman_active": false, "kinetic_energy": "Sr 82%, Sb 18%"}, {"frequency_cm-1": 121, "symmetry": "B1g", "relative_intensity": null, "raman_active": true, "kinetic_energy": "Sr 61%, Sb 37%"}, {"frequency_cm-1": 122, "symmetry": "B2g", "relative_intensity": null, "raman_active": true, "kinetic_energy": "Sr 59%, Sb 38%"}, {"frequency_cm-1": 122, "symmetry": "Ag", "relative_intensity": null, "raman_active": true, "kinetic_energy": "Sr 60%, Sb 37%"}, {"frequency_cm-1": 125, "symmetry": "B3g", "relative_intensity": null, "raman_active": true, "kinetic_energy": "Sr 59%, Sb 40%"}, {"frequency_cm-1": 125, "symmetry": "B1u (∥ c)", "relative_intensity": 32, "raman_active": false, "kinetic_energy": "Sr 67%, Sb 33%"}, {"frequency_cm-1": 125, "symmetry": "Au", "relative_intensity": null, "raman_active": false, "kinetic_energy": "Sr 64%, Sb 36%"}, {"frequency_cm-1": 126, "symmetry": "B3u (∥ a)", "relative_intensity": 51, "raman_active": false, "kinetic_energy": "Sr 68%, Sb 32%"}, {"frequency_cm-1": 127, "symmetry": "B3g", "relative_intensity": null, "raman_active": true, "kinetic_energy": "Sr 65%, Sb 34%"}, {"frequency_cm-1": 129, "symmetry": "B1u (∥ c)", "relative_intensity": 40, "raman_active": false, "kinetic_energy": "Sr 50%, Sb 49%"}, {"frequency_cm-1": 132, "symmetry": "B2u (∥ b)", "relative_intensity": 41, "raman_active": false, "kinetic_energy": "Sb 54%, Sr 46%"}, {"frequency_cm-1": 143, "symmetry": "B3u (∥ a)", "relative_intensity": 14, "raman_active": false, "kinetic_energy": "Sb 88%", "motion": "stretches Al–Sb"}, {"frequency_cm-1": 145, "symmetry": "Au", "relative_intensity": null, "raman_active": false, "kinetic_energy": "Sb 84%, Sr 16%", "motion": "stretches Al–Sb"}, {"frequency_cm-1": 154, "symmetry": "Ag", "relative_intensity": null, "raman_active": true, "kinetic_energy": "Sb 84%, Sr 16%", "motion": "stretches Al–Sb symmetrically"}, {"frequency_cm-1": 156, "symmetry": "B3g", "relative_intensity": null, "raman_active": true, "kinetic_energy": "Sb 84%, Sr 16%", "motion": "stretches Al–Sb symmetrically"}, {"frequency_cm-1": 267, "symmetry": "B2g", "relative_intensity": null, "raman_active": true, "kinetic_energy": "Al 92%", "motion": "stretches Al–Sb antisymmetrically"}, {"frequency_cm-1": 267, "symmetry": "B1g", "relative_intensity": null, "raman_active": true, "kinetic_energy": "Al 92%", "motion": "stretches Al–Sb antisymmetrically"}, {"frequency_cm-1": 278, "symmetry": "Au", "relative_intensity": null, "raman_active": false, "kinetic_energy": "Al 90%", "motion": "stretches Al–Sb"}, {"frequency_cm-1": 284, "symmetry": "B3u (∥ a)", "relative_intensity": 100, "raman_active": false, "kinetic_energy": "Al 90%", "motion": "stretches Al–Sb"}, {"frequency_cm-1": 287, "symmetry": "B2g", "relative_intensity": null, "raman_active": true, "kinetic_energy": "Al 89%", "motion": "stretches Al–Sb antisymmetrically"}, {"frequency_cm-1": 289, "symmetry": "B1g", "relative_intensity": null, "raman_active": true, "kinetic_energy": "Al 89%", "motion": "stretches Al–Sb antisymmetrically"}, {"frequency_cm-1": 292, "symmetry": "B1u (∥ c)", "relative_intensity": 46, "raman_active": false, "kinetic_energy": "Al 90%", "motion": "stretches Al–Sb antisymmetrically"}, {"frequency_cm-1": 298, "symmetry": "B2u (∥ b)", "relative_intensity": 35, "raman_active": false, "kinetic_energy": "Al 88%", "motion": "stretches Al–Sb antisymmetrically"}, {"frequency_cm-1": 302, "symmetry": "B3g", "relative_intensity": null, "raman_active": true, "kinetic_energy": "Al 90%", "motion": "stretches Al–Sb symmetrically"}, {"frequency_cm-1": 304, "symmetry": "B1u (∥ c)", "relative_intensity": 14, "raman_active": false, "kinetic_energy": "Al 89%", "motion": "stretches Al–Sb"}, {"frequency_cm-1": 307, "symmetry": "Ag", "relative_intensity": null, "raman_active": true, "kinetic_energy": "Al 90%", "motion": "stretches Al–Sb symmetrically"}, {"frequency_cm-1": 307, "symmetry": "B2u (∥ b)", "relative_intensity": 2, "raman_active": false, "kinetic_energy": "Al 88%", "motion": "stretches Al–Sb"}]}, "structure": {"cell": {"a": 20.419, "b": 6.906, "c": 13.525}, "sites": [["Sr", "8f", 0, 0.1888, 0.1466], ["Sr", "16g", 0.1758, 0.1968, 0.8702], ["Al", "8d", 0.4138, 0, 0], ["Sb", "8f", 0, 0.2126, 0.3929], ["Sb", "16g", 0.1605, 0.2114, 0.6223]], "relaxed_in": "r²SCAN+rVV10", "starting_structure": "a calculated one from the Materials Project"}, "ground_state": {"method": "r²SCAN+rVV10", "program": "dft", "energy_above_hull_meV_per_atom": 0, "magnetic_order": "none"}, "notes_on_the_results": {"notes": ["The Born charges, as means over directions and each element's atoms, are 2.38 for Sr, 1.91 for Al and −3.02 for Sb. A line's dipole needn't follow from the mean Born charges, since their principal values run from 1.91 to 2.82 for Sr, from 1.15 to 2.46 for Al and from −3.91 to −2.07 for Sb.", "The remaining notes are on the crystal's structure and ground state.", "The ground state's band edges weren't searched for again with spin–orbit coupling, so its gap with that may be too wide."]}, "run_times": {"this_property": ["r²SCAN+rVV10 finite-difference Γ-point phonons with their ground state (28 atoms, 48 k-points): 25 s on one H100 GPU.", "r²SCAN DFPT permittivity and Born charges with their ground state (28 atoms, 48 k-points, further k-points of its own for the field's response): 12 s on one H100 GPU.", "Together these used 37 s of an H100."]}}